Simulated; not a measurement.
{"formula": "TaRuPtCu", "space_group": "F-43m", "property": "relaxed structure and formation energy", "method": {"name": "r²SCAN", "program": "dft", "known_error": "On alloys and other crystals with few anions or none in our tests, it missed measured formation enthalpies by 0.05 eV per atom and volumes by 1.5% on average. Its competing phases and elements may have used any of our builds. Put on one zero, their energies agreed within 0.13 meV per atom in nine of ten, but about one magnetic run in fifty ended in another state."}, "notes": ["A learned potential took the relaxation's first steps, and DFT finished it. No distortion of lower symmetry was looked for, except any that an order of spins or orbitals brings, so the crystal may be unstable against one.", "The values with spin–orbit coupling rest on a further run, with no atom moved. All the others leave it out.", "The hull is built from a list of measured and predicted phases of these elements, in the same method. Most of those were relaxed by a learned potential and then loosely by DFT, which in a few left the potential's cell as it was.", "In our tests the cohesive energies of 22 transition metals missed by 0.4 eV per atom on average, and a compound carries its elements' errors in proportion.", "The states at the Fermi level are averaged over about 0.1 eV.", "The formation energy is relative to bcc Ta, hcp Ru, fcc Pt and fcc Cu.", "Our list of phases has no other structure of this formula, so none was compared."], "values": {"formation_energy_eV_per_atom": -0.39, "energy_above_hull_meV_per_atom": 72, "cohesive_energy_eV_per_atom": 6.35, "band_gap_eV": 0.0, "states_at_fermi_level_per_eV_per_atom": 0.13, "unenhanced_sommerfeld_coefficient_mJ_per_K2_per_mol_of_atoms": 0.3, "density_g_per_cm3": 15.42, "volume_Å3_per_atom": 14.55, "magnetic_order": "none", "formation_energy_with_spin_orbit_eV_per_atom": -0.391, "band_gap_with_spin_orbit_eV": 0.0, "states_at_fermi_level_with_spin_orbit_per_eV_per_atom": 0.13, "dimensions_of_bonding": 3, "is_polar": false, "nearest_neighbours_Å": {"Ru–Cu": 2.66, "Ta–Pt": 2.66}, "neighbours": {"Ta": "4 Pt at 2.66 Å, 4 Ru at 2.66 Å and 6 Cu at 3.08 Å", "Ru": "4 Cu at 2.66 Å, 4 Ta at 2.66 Å and 6 Pt at 3.08 Å", "Pt": "4 Ta at 2.66 Å, 4 Cu at 2.66 Å and 6 Ru at 3.08 Å", "Cu": "4 Ru at 2.66 Å, 4 Pt at 2.66 Å and 6 Ta at 3.08 Å"}, "lowest_mixture_of_other_formulas": [{"formula": "TaPt2Cu", "space_group": "Pmmn", "share_of_atoms": 0.385, "formation_energy_eV_per_atom": -0.642, "structure_is_from": "OQMD"}, {"formula": "Ta3Ru5", "space_group": "Pbam", "share_of_atoms": 0.308, "formation_energy_eV_per_atom": -0.401, "structure_is_by_analogy": true}, {"formula": "Ta2Ru3Pt3", "space_group": "Pmmm", "share_of_atoms": 0.154, "formation_energy_eV_per_atom": -0.596, "structure_is_from": "Alexandria"}, {"formula": "Cu", "share_of_atoms": 0.154}], "energy_above_that_mixture_meV_per_atom": 72}, "structure": {"cell": {"a": 6.152}, "sites": [["Ta", "4a", 0, 0, 0], ["Ru", "4c", 0.25, 0.25, 0.25], ["Pt", "4d", 0.75, 0.75, 0.75], ["Cu", "4b", 0.5, 0.5, 0.5]], "relaxed_in": "r²SCAN", "before_relaxation": {"source": "a calculated one from the Alexandria database", "space_group": "F-43m", "cell": {"a": 6.208}, "sites": [["Ta", "4a", 0, 0, 0], ["Ru", "4c", 0.25, 0.25, 0.25], ["Pt", "4d", 0.75, 0.75, 0.75], ["Cu", "4b", 0.5, 0.5, 0.5]]}}, "notes_on_the_results": {"notes": ["No lower state came from starting with parallel spins.", "Its electrons could fill whole bands, but these overlap the next by at least 1.21 eV."]}, "run_times": {"relaxation_and_ground_state": ["The learned potential PET-MAD, first guess at the structure, which DFT may not use (4 atoms): 15 s on 4 vCPUs (AMD EPYC).", "r²SCAN single point, 4 runs (4 atoms): from 6 s (8×8×8 k-mesh, light settings) to 9 s (8×8×8 k-mesh, spin-polarised, light settings) on 4 vCPUs (Intel Xeon), summing to 31 s.", "r²SCAN relaxation, 2 runs (4 atoms): 10 s (9×9×9 k-mesh, 5 steps) and 17 s (15×15×15 k-mesh, 2 steps) on 4 vCPUs (Intel Xeon).", "r²SCAN single point with band energies (4 atoms, 9×9×9 k-mesh, bands at 132 k-points): 19 s on 4 vCPUs (Intel Xeon).", "r²SCAN single point with density of states (4 atoms, 13×13×13 k-mesh): 10 s on 4 vCPUs (Intel Xeon).", "r²SCAN+SOC single point with density of states (4 atoms, 13×13×13 k-mesh): 11 s on 16 vCPUs (Intel Xeon).", "Together these used 9.7 vCPU-minutes."]}}